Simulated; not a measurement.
{"film": "amorphous In–Ga–Zn oxide (In:Ga:Zn = 1:2:1)", "defect": "one H in an oxygen vacancy", "method": "Plane-wave PAW DFT in VASP 6.6.1, with the potentials In_d, Ga_d_GW, Zn, O and H, at 450 eV, in a periodic amorphous cell of about 72 metal atoms, made self-consistent at the one k-point (¼, ¼, ¼). Each run begins with a rough one in PBEsol, which in a charged cell gives a BRMIX warning, as it starts from neutral atoms. Every run is a single point at a structure that r²SCAN relaxed in our DFT code, in a cell that a learned potential had quenched. A defect's structure is a minimum from a search about one site. It needn't be the lowest there, nor its charge the stable one. The cell has one defect for about 100 O, and a uniform background cancels any charge. Its O are matched to the perfect film's by the least movement, which also names any vacant site, and a distance from the defect is from the nearest of that site and its H. r²SCAN and LAK are meta-GGAs, and HSE06 is a screened hybrid. A quadrupole coupling, as NMR sees it, is C_Q = eQV_zz/h, where V_zz is the largest principal value in size of the electric field gradient at the nucleus, with the atoms at rest and no spin. η is that tensor's asymmetry, from 0 to 1, and near 1 the sign of C_Q means little. Q is 2.85783 for ²H, −25.58 for ¹⁷O, 772 for ¹¹⁵In, 107 for ⁷¹Ga and 122 for ⁶⁷Zn, in mb (Pyykkö, Mol. Phys. 116, 1328, 2018), the last good to 8%. The cores are frozen, so their polarisation is left out. The atoms described are any H, any hydroxyl's O, the nearest metal to any H on metal and, where electrons are trapped, the nearby metal or pair of metals whose spheres gain most s electrons in r²SCAN. Beside an H, those must also match the metals that hold the electrons in our DFT code. If that leaves no O or no metal, the most changed one is added, which is that within 4 Å whose 1s level the defect moves most, up or down. In, Ga and Zn count as bonded to O within 2.65, 2.35 and 2.5 Å, and to H within 2.45, 2.2 and 2.25, and H to O within 1.3.", "film's_making": "The film is modelled by 8 cubic, periodic and stoichiometric cells of 171 atoms, with no surface and no hydrogen of their own. A learned potential cooled each from a melt, at 10 K/ps from 1,900 to 700 K, at no pressure. r²SCAN relaxed the cells to zero pressure, though a cube keeps a shear stress of about 1 GPa, and aged them: it put a vacancy (neutral, and +2) or a proton at each O, or a hydride beside each metal atom, relaxed, undid that and relaxed again, and kept any form that was over 0.04 eV lower with no O–O or metal–metal bond. A wider search can still find lower ones. A sputtered or ALD film isn't made so, and its structure may differ.", "known_errors": "Against PySCF's r²SCAN with all electrons in 11 small molecules, the gradients at In, Ga and Zn were on average 10 to 12% too small with the usual potentials, and 2 to 4% with semicore ones, which free the next s and p shells. With either they were about 4% too small at O, and 3% too large at H. In four cells of amorphous InGaZnO₄, semicore potentials raised In's by 10%, Ga's by 9% and Zn's by 4%. No value here is corrected for that. In five defects' cells with the usual potentials, a cutoff of 600 eV or four k-points moved an element's in r²SCAN by under 1% on average. No larger cell was tried, and no second code has repeated a film.", "lab_check": "Against seven measured couplings of Zn, Ga and O in crystalline oxides and hydroxides, r²SCAN's median miss was 20%, which misses our bar of 15%, LAK's 20% and HSE06's 18%. r²SCAN's were 20 to 26% too small at three Ga, 43% at the one Zn, and up to 17% too large at three O. With semicore potentials, which we tried afterwards, its median miss was 18%. We found none at In or H, or in a film.", "series": "Quadrupole couplings: single H atoms in oxygen vacancies in amorphous In–Ga–Zn oxide (In:Ga:Zn = 1:2:1)", "cell": {"name": "cell 5, site 163", "atoms_with_no_defect": "In18 Ga36 Zn18 O99", "side_Å": 13.03, "film's_density_g/cm³": 5.66}, "charge": "+1", "hydrogen_is": "H on metal", "metals_about_the_vacant_site_in_the_perfect_film": "InGaZn", "atoms_within_4_Å_of_the_defect_or_described_below,_by_their_numbers_in_this_cell,_xyz_in_Å": "the vacant site: 0.05 0.27 -0.49; H 170: 0.00 0.00 0.00; Ga 42: -1.48 -0.61 -0.11; Zn 59: 0.42 2.57 -0.30; O 156: 1.88 1.74 -1.22; O 113: -1.92 -0.15 -1.94; In 12: 2.05 -0.14 -2.17; O 114: -1.45 -2.41 0.17; O 122: -2.62 0.06 1.23; Zn 61: 2.33 -1.85 0.62; Ga 25: -0.94 0.23 -3.52; O 111: 0.59 -0.82 -3.48; O 140: -0.46 2.94 1.33; O 100: 3.25 -0.04 0.62; Zn 62: 0.69 -0.31 3.38; O 145: 2.58 -1.98 -1.41; Zn 57: -0.66 -2.92 1.86; O 141: -0.37 2.01 -3.64; O 169: 2.19 -1.36 2.58; O 155: 1.42 1.44 3.04; O 105: -0.83 -1.59 3.21; O 86: -0.62 3.79 -1.51; Ga 26: 3.47 1.67 -0.01; Ga 46: -0.15 2.37 3.06", "about_this_form": ["The perfect film here is a lower form of the cell, to which the search for this defect led."], "nuclei": [{"nucleus": "²H of atom 170", "is": "an H on metal", "neighbours_(and_how_many_O_each_metal_has)": "Ga at 1.60 Å (3 O); nearest O at 2.73 and 2.82 Å", "C_Q_MHz": {"r²SCAN": 0.065, "LAK": 0.068, "HSE06": 0.065}, "η": {"r²SCAN": 0.02, "LAK": 0.02, "HSE06": 0.03}}, {"nucleus": "¹⁷O of atom 156", "is": "the most changed O within 4 Å", "neighbours_(and_how_many_O_each_metal_has)": "Zn at 1.92 Å (3 O), Ga at 2.00 Å (4 O), Zn at 2.10 Å (5 O), In at 2.11 Å (4 O)", "from_the_defect_Å": 2.46, "in_the_perfect_film": "Ga at 1.90 Å (4 O), Zn at 2.00 Å (4 O), Zn at 2.01 Å (5 O), In at 2.18 Å (5 O)", "moved_from_there_Å": 0.31, "in_the_perfect_film_in_r²SCAN": {"C_Q_MHz": -2.25, "η": 0.1}, "C_Q_MHz": {"r²SCAN": 2.13, "LAK": 2.01, "HSE06": 2.22}, "η": {"r²SCAN": 0.71, "LAK": 0.66, "HSE06": 0.74}}, {"nucleus": "⁷¹Ga of atom 42", "is": "the nearest metal to an H on metal", "neighbours": "O at 1.82, 1.88 and 1.94 Å; H at 1.60 Å; nearest metal Zn at 3.15 Å", "from_the_defect_Å": 1.6, "in_the_perfect_film": "O at 1.82, 1.83, 1.90 and 1.94 Å; nearest metal Ga at 3.23 Å", "moved_from_there_Å": 0.17, "in_the_perfect_film_in_r²SCAN": {"C_Q_MHz": -20.1, "η": 0.6}, "C_Q_MHz": {"r²SCAN": -18.0, "LAK": -17.6, "HSE06": -18.3}, "η": {"r²SCAN": 0.65, "LAK": 0.66, "HSE06": 0.67}}], "other_atoms_within_4_Å": {"columns": "the atom (and its neighbours), its distance from the defect in Å, C_Q in MHz in the perfect film in r²SCAN, the same here in r²SCAN, LAK and HSE06, and η here in r²SCAN", "rows": ["Zn 59 (3 O, was 4 O) 2.33 21.0 45.7 46.6 46.2 0.59", "O 113 (Ga3) 2.48 4.95 5.63 5.24 5.88 0.63", "In 12 (4 O, was 5 O) 2.64 179 -251 -248 -266 0.44", "O 114 (Ga2Zn) 2.82 4.39 -3.98 -3.77 -4.17 0.95", "O 122 (InGa2) 2.89 6.13 6.11 5.67 6.37 0.53", "Zn 61 (5 O) 3.04 -28.7 21.3 21.9 21.4 0.59", "Ga 25 (4 O) 3.19 -10.9 -9.2 -9.2 -9.6 0.50", "O 111 (InGa2) 3.23 5.90 6.18 5.70 6.46 0.25", "O 140 (InGaZn) 3.26 5.05 4.98 4.65 5.16 0.49", "O 100 (Ga2Zn, was Ga2Zn2) 3.31 4.19 4.68 4.31 4.89 0.57", "Zn 62 (4 O) 3.46 -21.3 -19.4 -19.7 -20.3 0.91", "O 145 (InZn3) 3.51 -2.13 3.36 3.30 3.41 0.56", "Zn 57 (4 O) 3.53 19.1 23.3 23.9 23.6 0.22", "O 141 (Ga3) 3.62 5.01 5.05 4.79 5.22 0.59", "O 169 (Ga2Zn2) 3.65 -1.99 -2.08 -1.99 -2.20 0.83", "O 155 (GaZn2) 3.65 5.17 5.16 4.76 5.37 0.17", "O 105 (In2Zn2) 3.68 1.05 1.01 0.99 -1.01 0.89", "O 86 (Ga2Zn) 3.72 5.61 5.53 5.17 5.70 0.47", "Ga 26 (4 O) 3.72 20.0 25.9 26.3 26.7 0.97", "Ga 46 (4 O) 3.87 21.5 22.0 22.0 22.8 0.19"]}, "run_times": ["r²SCAN ground state, with core levels and field gradients, in VASP, 2 runs (171 atoms): 465 to 531 s each on 16 vCPUs (AMD EPYC, Intel Xeon).", "LAK ground state, with core levels and field gradients, in VASP (171 atoms): 709 s on 16 vCPUs (Intel Xeon).", "HSE06 ground state, with core levels and field gradients, in VASP (171 atoms): 4,587 s on 16 vCPUs (AMD EPYC)."]}